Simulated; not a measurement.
{"series": "CdI₂-type CaCl₂ on one layer, antiparallel, on a common lattice", "what_changes": "the lower layer", "about": "These values are gathered from the members' own records, and the series may have further members that aren't given here. A pair of members is compared in the methods that have both. The methods disagree on it if two put it in opposite orders, each by more than any stated margin, and it's otherwise too close to tell if one is within that margin. Signs are counted likewise. A percentage is null where the mean size is within the margin. Agreement between methods doesn't show that they're right.", "quantities": [{"quantity": "the size of the change in the potential's step between the two hollow stackings, in mV", "methods_and_checks": ["Plane-wave PAW DFT in VASP, for free-standing layers with static nuclei, each in its method's own structure. Any values in HSE06 or the RPA are instead single points on the r²SCAN+rVV10 structures. Each layer's type of structure is assumed, and it may never have been made in that form. r²SCAN+rVV10's steps are 10% off measured ones in bilayers and 20% in thicker stacks, for BN and dichalcogenides. It puts MoS₂'s above those of WS₂, MoSe₂ and WSe₂, where the one study of all four puts it lowest. Barriers, binding energies and gaps weren't checked against measurements, and the one wall's width that was is 51% too large. "], "members": [{"member": "CdI₂-type CaCl₂", "r²SCAN+rVV10": 140.8, "LDA": 177.0, "HSE06-D3(BJ)": 134.9}, {"member": "InSe", "r²SCAN+rVV10": 64.7, "LDA": 106.8, "HSE06-D3(BJ)": 62.9}], "agreement": {"margin": 1.0, "all methods": {"on_each_member's_sign": {"agree": 2, "disagree": 0}, "on_each_pair's_order": {"agree": 1, "disagree": 0}}, "LDA against r²SCAN+rVV10": {"on_each_member's_sign": {"agree": 2, "disagree": 0}, "on_each_pair's_order": {"agree": 1, "disagree": 0}, "mean_difference": 39.1, "mean_absolute_difference_as_percent_of_the_mean_size": 38.1, "mean_absolute_difference_in_changes_between_members_as_percent_of_their_mean_size": 7.8}, "HSE06-D3(BJ) against r²SCAN+rVV10": {"on_each_member's_sign": {"agree": 2, "disagree": 0}, "on_each_pair's_order": {"agree": 1, "disagree": 0}, "mean_difference": -3.85, "mean_absolute_difference_as_percent_of_the_mean_size": 3.7, "mean_absolute_difference_in_changes_between_members_as_percent_of_their_mean_size": 5.4}}}, {"quantity": "the barrier to sliding out of the lower hollow, in meV per cell"}, {"quantity": "the binding energy, in meV/Å²"}, {"quantity": "the spacing in the lower hollow, in Å", "methods_and_checks": ["Plane-wave PAW DFT in VASP, for free-standing layers with static nuclei, each in its method's own structure. Any values in HSE06 or the RPA are instead single points on the r²SCAN+rVV10 structures. Each layer's type of structure is assumed, and it may never have been made in that form. r²SCAN+rVV10's steps are 10% off measured ones in bilayers and 20% in thicker stacks, for BN and dichalcogenides. It puts MoS₂'s above those of WS₂, MoSe₂ and WSe₂, where the one study of all four puts it lowest. Barriers, binding energies and gaps weren't checked against measurements, and the one wall's width that was is 51% too large. "], "members": [{"member": "CdI₂-type CaCl₂", "r²SCAN+rVV10": 2.93, "LDA": 2.767}, {"member": "InSe", "r²SCAN+rVV10": 3.077, "LDA": 2.89}], "agreement": {"margin": 0.005, "all methods": {"on_each_member's_sign": {"agree": 2, "disagree": 0}, "on_each_pair's_order": {"agree": 1, "disagree": 0}}, "LDA against r²SCAN+rVV10": {"on_each_member's_sign": {"agree": 2, "disagree": 0}, "on_each_pair's_order": {"agree": 1, "disagree": 0}, "mean_difference": -0.175, "mean_absolute_difference_as_percent_of_the_mean_size": 5.8, "mean_absolute_difference_in_changes_between_members_as_percent_of_their_mean_size": 16.3}}}, {"quantity": "the gap in the hollow that is lower in r²SCAN+rVV10, in eV", "methods_and_checks": ["Plane-wave PAW DFT in VASP, for free-standing layers with static nuclei, each in its method's own structure. Any values in HSE06 or the RPA are instead single points on the r²SCAN+rVV10 structures. Each layer's type of structure is assumed, and it may never have been made in that form. r²SCAN+rVV10's steps are 10% off measured ones in bilayers and 20% in thicker stacks, for BN and dichalcogenides. It puts MoS₂'s above those of WS₂, MoSe₂ and WSe₂, where the one study of all four puts it lowest. Barriers, binding energies and gaps weren't checked against measurements, and the one wall's width that was is 51% too large. "], "members": [{"member": "CdI₂-type CaCl₂", "r²SCAN+rVV10": 6.098, "LDA": 5.203, "HSE06": 7.103}, {"member": "InSe", "r²SCAN+rVV10": 1.971, "LDA": 1.671, "HSE06": 2.341}], "agreement": {"margin": 0.02, "all methods": {"on_each_member's_sign": {"agree": 2, "disagree": 0}, "on_each_pair's_order": {"agree": 1, "disagree": 0}}, "LDA against r²SCAN+rVV10": {"on_each_member's_sign": {"agree": 2, "disagree": 0}, "on_each_pair's_order": {"agree": 1, "disagree": 0}, "mean_difference": -0.597, "mean_absolute_difference_as_percent_of_the_mean_size": 14.8, "mean_absolute_difference_in_changes_between_members_as_percent_of_their_mean_size": 14.4}, "HSE06 against r²SCAN+rVV10": {"on_each_member's_sign": {"agree": 2, "disagree": 0}, "on_each_pair's_order": {"agree": 1, "disagree": 0}, "mean_difference": 0.688, "mean_absolute_difference_as_percent_of_the_mean_size": 17.0, "mean_absolute_difference_in_changes_between_members_as_percent_of_their_mean_size": 15.4}}}]}